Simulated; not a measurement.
{"formula": "NbVCo", "space_group": "Imma", "property": "magnetocrystalline anisotropy and orbital moments", "method": {"name": "r²SCAN with spin–orbit coupling, in the projected form, by second variation, summed by tetrahedra, without the spins' canting", "program": "dft", "known_error": "On 20 ferromagnetic metals in our tests, given their measured structures and orders, it had the measured easy direction for 16 and the anisotropy constant within a factor of two for 10, but another order can reverse its sign. r²SCAN has no unique form for spins that can tilt. On 60 random magnets with small cells, in the DFT code but with smearing, older PAW data and coarser k-meshes, the spin–orbit part in its multicollinear form, which we trust less, differed from the projected form's by a median of 21%, and had the other sign for 6."}, "notes": ["The anisotropy is for 0 K, and includes the dipolar energy. We haven't tested the orbital moments against measurements.", "The remaining notes are on the crystal's structure and ground state.", "r²SCAN puts the magnetic metals Cr, Fe and Co too low in energy beside many of their compounds, so one that has been made can seem unstable, most of all where that element is among its competing phases.", "r²SCAN can give a metal moments that are too large, or that the real one lacks, and can choose the wrong order."], "structure": {"cell": {"a": 4.818, "b": 5.018, "c": 6.834}, "sites": [["Nb", "4e", 0, 0.25, 0.6229], ["V", "4c", 0.25, 0.25, 0.25], ["Co", "4a", 0, 0, 0]], "relaxed_in": "r²SCAN", "starting_structure": "a calculated one from the Alexandria database"}, "values": {"anisotropy_constant_MJ_per_m3": 0.37, "anisotropy_energy_meV_per_magnetic_atom": 0.095, "easy_axis": "b", "hard_axis": "a", "direction_is_clear_of_the_k_point_error": true, "orbital_moments_μB": {"spins along b": {"Co": 0.042}, "spins along c": {"Co": 0.048}}}, "ground_state": {"method": "r²SCAN", "program": "dft", "energy_above_hull_meV_per_atom": 20, "magnetic_order": "antiferromagnetic"}, "notes_on_the_results": {"notes": ["In the calculated order, spins are opposed in all of the Co–Co pairs at 2.51 Å. The real crystal's pattern can be another.", "Spin–orbit coupling is added to the collinear state by second variation. In r²SCAN the spin moments within atomic spheres are Co ±0.85 μB.", "The easiest direction is b. Spins along c cost 0.095 meV per magnetic atom more, and along a, the hardest, 0.136. The barrier between the first two is K = 0.367 MJ/m³, to within about 0.037 from the k-points and how they are summed.", "In meV per magnetic atom, the energy along c less that along b is made of +0.081 from spin–orbit coupling in second variation with smearing, +0.019 from removing the smearing and −0.005 from the dipolar fields between the atoms (without a sample's shape). Half the change in each element's spin–orbit energy is Nb +0.053, V −0.003, Co +0.028. That splits what two elements cause together equally between them, and would add up to the first part if second order were exact.", "Orbital moments are means over a site's atoms, projected on orthogonalised (Löwdin) atomic orbitals, in second variation, and positive where parallel to the atom's spin.", "The dipolar part is summed over the spin density of the run without spin–orbit coupling. It leaves out each atom's field on itself, taking an atom to be all the points that lie nearest to it.", "In its projected form, r²SCAN sees the spin density only along the direction that is being tested, so a tilt of the spins away from that direction has no exchange field. Symmetry lets the spins cant when they lie along some of these directions. The projected form leaves out the energy of that canting, which can exceed the whole anisotropy, and reverse its sign.", "The finest k-mesh has 4,096 points. The directions' energies are summed on it by tetrahedra, which have no smearing but converge more slowly with the k-mesh. The density, the spin and orbital moments and the elements' shares have a Gaussian smearing of 0.1 eV. The PAW data and the cutoff, of 561 eV, are the defaults of the DFT code."]}, "run_times": {"this_property": ["r²SCAN single point (6 atoms, 8×8×8 k-mesh, spin-polarised): 34 s on 4 vCPUs (Intel Xeon).", "NumPy and SciPy, dipolar sum over the spin density: 4 s on 4 vCPUs (Intel Xeon).", "r²SCAN single point with force-theorem magnetic anisotropy, continued from the converged state (6 atoms, 8×8×8 k-mesh, 16×16×16 k-mesh for the non-self-consistent bands, spin-polarised): 5.3 min on 4 vCPUs (Intel Xeon).", "Together these used 24 vCPU-minutes."]}}